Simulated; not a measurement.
{"formula": "RbH3As4O12", "space_group": "P1", "property": "refractive index and optical absorption", "method": {"name": "r²SCAN by independent particles, moved to HSE06's gap, without excitons, local fields, phonons or spin–orbit coupling", "program": "dft", "known_error": "In our tests on 54 crystals with direct gaps over 1.2 eV, it missed the refractive index measured below the gap by 3% on average, while Abbe numbers were about a quarter too high, and absorption near the edge was often only half the measured."}, "notes": ["The remaining notes are on the crystal's structure and ground state.", "The gap in r²SCAN is typically 20 to 30% too narrow, by our tests."], "structure": {"cell": {"a": 5.185, "b": 7.068, "c": 7.826, "alpha": 116.52, "beta": 94.66, "gamma": 95.34}, "sites": [["Rb", "1a", 0.0024, 0.0014, -0.0014], ["H", "1a", 0.4884, 0.0451, 0.7038], ["H", "1a", 0.506, 0.9439, 0.2956], ["H", "1a", 0.9766, 0.5196, 0.0199], ["As", "1a", 0.1476, 0.3575, 0.6896], ["As", "1a", 0.3971, 0.6832, 0.5677], ["As", "1a", 0.5955, 0.305, 0.4367], ["As", "1a", 0.8425, 0.6319, 0.3197], ["O", "1a", 0.0921, 0.3468, 0.8891], ["O", "1a", 0.1082, 0.7732, 0.4886], ["O", "1a", 0.2191, 0.6193, 0.7361], ["O", "1a", 0.3113, 0.4109, 0.3783], ["O", "1a", 0.4136, 0.2327, 0.6071], ["O", "1a", 0.498, 0.0473, 0.2448], ["O", "1a", 0.4942, 0.9428, 0.7562], ["O", "1a", 0.581, 0.7602, 0.3955], ["O", "1a", 0.6863, 0.5807, 0.622], ["O", "1a", 0.7751, 0.3697, 0.2637], ["O", "1a", 0.8882, 0.2178, 0.51], ["O", "1a", 0.8906, 0.649, 0.1163]], "relaxed_in": "r²SCAN", "starting_structure": "a calculated one from the Materials Project"}, "values": {"refractive_index_at_long_wavelengths": 1.68, "electronic_permittivity": 2.81, "refractive_index_at_589_nm": 1.7, "refractive_index_at_589_nm_by_polarisation": {"at 37° from a": 1.68, "at 20° from c": 1.7, "at 44° from b": 1.71}, "birefringence_at_long_wavelengths": 0.033, "birefringence_at_589_nm": 0.032, "abbe_number": 52, "onset_of_direct_absorption_at_1_per_μm_eV": 5.43, "onset_above_band_gap_eV": 0.27, "onset_of_direct_absorption_at_10_per_μm_eV": 6.3, "direct_absorption_at_589_nm_per_μm": 0, "efficiency_of_an_ideal_solar_cell_0.5_μm_thick_by_direct_absorption_percent": 0.0}, "ground_state": {"method": "r²SCAN", "program": "dft", "energy_above_hull_meV_per_atom": 0, "magnetic_order": "none"}, "notes_on_the_results": {"notes": ["Every transition is moved up by 1.29 eV, which makes the least direct gap 5.19 eV, as in HSE06. The band gap in HSE06 is 5.16 eV, and without phonons nothing is absorbed between the two.", "The transition across r²SCAN's least direct gap, at Γ, is forbidden or nearly so: its Kane energy 2|p|²/m is under 0.01 eV. The first transition at that point whose mean Kane energy is 1 eV or more lies 1.10 eV higher.", "Some polarisation reaches 1 per μm at 5.26 eV, and at 5.79 eV all of them do, a spread of 0.53 eV. The first polarisation lies at 27° from a and the last at 46° from b, 87° apart.", "Up to 12 eV, the mean ε₂, smoothed by 0.1 eV, has a peak of 1.5 at 7.3 eV.", "The onsets share the error of HSE06's gap. In our tests on crystals other than halides to which it gave 4 to 6 eV, HSE06 missed 14 measured band gaps by 0.4 eV on average, nearly always too narrow, and 28 edges of absorption by as much, either way."]}, "run_times": {"this_property": ["HSE06 single point with band energies (20 atoms, 24 k-points, bands at 4 k-points): 19 s on 16 vCPUs (Intel Xeon).", "r²SCAN single point with independent-particle optics (20 atoms, 72 k-points, 36-point k-mesh for the optics, 129 bands, k·p interpolation between the k-points): 16 s on 16 vCPUs (AMD EPYC).", "r²SCAN single point with independent-particle optics (20 atoms, 72 k-points, 1 k-point for the optics, 34 empty bands): 28 s on 16 vCPUs (Intel Xeon).", "Together these used 17 vCPU-minutes."]}}